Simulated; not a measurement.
{"formula": "RbUI4", "space_group": "C2/m", "property": "effective masses", "method": {"name": "r²SCAN+rVV10 without spin–orbit coupling or phonons, as the bare bands' conductivity masses, averaged over each edge's carriers at 300 K", "program": "The DFT code and BoltzTraP2 26.3.1", "known_error": "We have no test on magnets or on bands as narrow as its holes', whose masses depend strongly on the functional, and whose real carriers often hop as small polarons."}, "notes": ["The layers lie in the bc plane.", "A carrier's mass is the harmonic mean over directions.", "The distance to the next band is the least at one k-point, among the states within 0.1 eV of the edge.", "The moments are held in their order, which a real crystal may have lost at 300 K. Another order, even of nearly the same energy, can halve or double a heavy mass.", "Values are capped at 50 mₑ. A heavier mass is only rough, and the interpolation's noise can make it far too light.", "In reality an actinide's 5f bands are much changed by spin–orbit coupling and by correlation, which are left out, so the figures for any edge that is made of them are only a rough guide.", "The remaining notes are on the crystal's structure and ground state.", "A partly filled 5f shell has several states in r²SCAN, and a calculation can end in one that is up to 0.1 eV per atom above the lowest, with another gap and another ranking of the magnetic orders.", "The ground state's moments on uranium are the spins alone, without the orbital moments that spin–orbit coupling brings. The real moments on uranium, and their order, may be quite different, or they may vanish.", "r²SCAN puts the filled 5f levels of uranium too high and the empty ones too low, so the real gap may be much wider than r²SCAN's, as it was by 1.5 to 2 eV in our tests of three dioxides.", "With spin–orbit coupling a gap in r²SCAN+rVV10 is usually too narrow, so it needn't be nearer the real one than the gap without.", "r²SCAN+rVV10 can choose the wrong magnetic order, or give one to a crystal that really has none."], "caution": "Some of these results are doubtful; see the notes after them.", "structure": {"cell": {"a": 13.768, "b": 4.701, "c": 9.114, "beta": 104.91}, "sites": [["Rb", "2a", 0, 0, 0], ["U", "2d", 0, 0.5, 0.5], ["I", "4i", 0.1275, 0, 0.4064], ["I", "4i", 0.3613, 0, 0.1739]], "relaxed_in": "r²SCAN+rVV10", "starting_structure": "a calculated one from the Alexandria database"}, "values": {"electron_mass_mₑ": 1.4, "electron_masses_by_direction_mₑ": {"along b": 0.56, "at 4° from a": 3.2, "at 4° from the normal to the ab plane": 44}, "electron_mass_within_layers_mₑ": 1.1, "electron_density_of_states_mass_mₑ": 2.2, "effective_density_of_conduction_states_at_300_K_per_cm3": 8.3e+19, "distance_to_the_next_conduction_band_of_its_spin_eV": 0.5, "hole_mass_mₑ": 11, "hole_masses_by_direction_mₑ": {"along b": 3.6, "at 25° from [101]": "over 50", "along [10−1]": "over 50"}, "hole_mass_within_layers_mₑ": 7.1, "hole_density_of_states_mass_mₑ": 9.3, "effective_density_of_valence_states_at_300_K_per_cm3": 7.1e+20, "distance_to_the_next_valence_band_of_its_spin_eV": 0.0}, "ground_state": {"method": "r²SCAN+rVV10", "program": "dft", "energy_above_hull_meV_per_atom": 80, "magnetic_order": "antiferromagnetic"}, "notes_on_the_results": {"notes": ["Holes: 3.61 mₑ along b, 140 at 25° from [101] and over 2800 along [10−1], with a harmonic mean of 10.6. Within the layers the mass runs from 3.61 mₑ along b to 250 along c, with a harmonic mean of 7.12, or 6.74 with the heavier counted as 50. Their density-of-states mass, with all bands and valleys, is 9.26 mₑ. At the edge's own wavevector, the next band of its spin lies 0.10 eV lower. Among the states within 0.1 eV of the edge, that vertical distance falls to zero.", "The gap of these bands, 0.98 eV, is well under HSE06's, 2.10, so their edges may be other states than the real ones, or have other shapes.", "The magnetic cell is twice as large as the crystal's primitive cell. That folds the bands, so the next band can be the same one, brought from another wavevector."]}, "run_times": {"this_property": ["r²SCAN+rVV10 single point with band energies, 7 runs (12 atoms, 81 k-points, spin-polarised): from 2.6 min (bands at 35 k-points) to 8.8 min (bands at 320 k-points) on 16 vCPUs (Intel Xeon), summing to 42 min.", "BoltzTraP2, band interpolation and Boltzmann transport (12 atoms, 8 bands, 461 irreducible k-points): 6 s on 4 vCPUs (AMD EPYC).", "Together these used 11 vCPU-hours."]}}